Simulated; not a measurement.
{"formula": "Rb3PuO4(OH)2·H2O", "space_group": "P2_1/c", "property": "band gap", "method": {"name": "HSE06, without phonons or spin–orbit coupling", "program": "dft", "known_error": "We have no test on such magnets, and in our tests on four magnetic dioxides of actinides HSE06 missed the measured gap by 0.3 eV on average."}, "notes": ["The least direct gap is taken within one spin.", "Spin–orbit coupling, which is left out, splits a partly filled f shell, and may change this gap markedly.", "Coordinates of k are in the reciprocal axes of the conventional cell.", "The remaining notes are on the crystal's structure and ground state.", "A partly filled 5f shell has several states in r²SCAN, and a calculation can end in one that is up to 0.1 eV per atom above the lowest, with another gap and another ranking of the magnetic orders.", "r²SCAN puts the filled 5f levels of plutonium too high and the empty ones too low, so the real gap may be much wider than r²SCAN's, as it was by 1.5 to 2 eV in our tests of three dioxides.", "r²SCAN can choose the wrong magnetic order, or give one to a crystal that really has none."], "caution": "The crystal's structure or ground state is in some doubt; see the notes after the results.", "structure": {"cell": {"a": 6.419, "b": 11.247, "c": 13.502, "beta": 116.8}, "sites": [["Rb", "4e", 0.0091, 0.2207, 0.2439], ["Rb", "4e", 0.261, 0.6222, 0.0536], ["Rb", "4e", 0.4585, 0.5395, 0.632], ["Pu", "4e", 0.3708, 0.2053, 0.5922], ["O", "4e", 0.0469, 0.1665, 0.0087], ["O", "4e", 0.0609, 0.0189, 0.8621], ["O", "4e", 0.1993, 0.1094, 0.6418], ["O", "4e", 0.2591, 0.1166, 0.4597], ["O", "4e", 0.3136, 0.5738, 0.8234], ["O", "4e", 0.4583, 0.6983, 0.4572], ["O", "4e", 0.4852, 0.2088, 0.2258], ["H", "4e", 0.014, 0.1125, 0.056], ["H", "4e", 0.0611, 0.0775, 0.9185], ["H", "4e", 0.0804, 0.5399, 0.7081], ["H", "4e", 0.299, 0.5135, 0.8711]], "relaxed_in": "r²SCAN", "starting_structure": "a calculated one from the Materials Project"}, "values": {"band_gap_eV": 3.73, "gap_type": "between opposite spins", "valence_top_at": "zone-boundary point k = (0.5, 0, 0)", "conduction_bottom_at": "zone-boundary point k = (0.5, 0, 0)", "least_direct_gap_eV": 3.86, "least_direct_gap_at": "zone-boundary point k = (0.5, 0, 0)", "band_gap_with_spin_orbit_eV": null}, "ground_state": {"method": "r²SCAN", "program": "dft", "energy_above_hull_meV_per_atom": 0, "band_gap_eV": 2.36, "band_gap_with_spin_orbit_eV": 1.89, "magnetic_order": "ferromagnetic", "kind_of_order_is_decided_in_this_method": false}, "notes_on_the_results": {"notes": ["The valence top is in the minority spin, and the conduction bottom in the other.", "HSE06 with spin–orbit coupling isn't set up here for magnets. The change that the coupling makes in r²SCAN would leave a gap of 3.25 eV, but what it does to this partly filled shell there needn't hold in HSE06.", "The remaining notes are on the crystal's structure and ground state.", "The ground state's moments on plutonium are the spins alone, without the orbital moments that spin–orbit coupling brings. The real moments on plutonium, and their order, may be quite different, or they may vanish.", "The magnetic order is undecided, since the lowest states are too close to rank with confidence.", "The ground state's band edges weren't searched for again with spin–orbit coupling, so its gap with that may be too wide."]}, "run_times": {"this_property": ["HSE06 single point with band energies, 2 runs (60 atoms, 8 k-points, bands at 5 k-points, spin-polarised): 14 to 19 min each on 32 vCPUs (AMD EPYC).", "PBEsol+U single point, 2 runs (60 atoms, 4 k-points, spin-polarised): 54 to 84 s each on 4 vCPUs (AMD EPYC).", "PBEsol+U search for the lowest filling of the orbitals (60 atoms, 4 k-points, spin-polarised, light settings): 60 s on 4 vCPUs (AMD EPYC).", "Together these used 18 vCPU-hours."]}}